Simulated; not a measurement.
{"formula": "KCoMnCl5", "space_group": "C2/c", "property": "altermagnetism and spin splitting", "method": {"name": "r²SCAN+U+rVV10 (U = 2.3 eV on Co and 1.7 eV on Mn)", "program": "dft", "known_error": "Its classing of a given order agreed with a second analysis for all 137 antiferromagnets in our tests, so it is as sure as the calculated order and structure."}, "notes": ["These values belong to the calculated collinear order, which may well not be the real one, and another order would have others.", "In the calculated order, spins are opposed in half of the Co–Mn pairs at 4.25 Å and in all at 4.52 Å. The real crystal's pattern can be another.", "The remaining notes are on the crystal's structure and ground state.", "A non-collinear magnetic order, of which none was calculated, may be lower.", "In our tests on five chlorides and bromides, the gap in r²SCAN with a U was up to 1.5 eV too narrow.", "r²SCAN+U+rVV10 can choose the wrong magnetic order, or give one to a crystal that really has none."], "values": {"is_altermagnet": false, "largest_spin_moment_within_a_sphere_μB": 4.43, "best_other_order_less_best_altermagnet_meV_per_magnetic_atom": -6.4}, "structure": {"cell": {"a": 8.495, "b": 11.391, "c": 9.063, "beta": 111.8}, "sites": [["K", "4e", 0, 0.3467, 0.25], ["Co", "4e", 0, 0.6847, 0.25], ["Mn", "4a", 0, 0, 0], ["Cl", "4e", 0, 0.0772, 0.25], ["Cl", "8f", 0.1188, 0.2037, 0.6113], ["Cl", "8f", 0.1868, 0.4297, 0.9448]], "relaxed_in": "r²SCAN+U+rVV10 (U = 2.3 eV on Co and 1.7 eV on Mn)", "starting_structure": "a calculated one from the Alexandria database"}, "ground_state": {"method": "r²SCAN+U+rVV10", "program": "dft", "energy_above_hull_meV_per_atom": 35, "magnetic_order": "antiferromagnetic"}, "notes_on_the_results": {"notes": ["It isn't an altermagnet, since a translation takes one spin's atoms to the other's, which makes the two spins' bands the same at every k-point. Of the orders that were searched, the best altermagnet lies 6.4 meV per Co or Mn atom higher. That compares the best order of each sort on the structure and k-points of the search's rougher runs, and so leaves out what each gains by relaxing.", "The remaining notes are on the crystal's structure and ground state.", "In rougher runs, whose k-points may differ, another magnetic order lies only 0.8 meV per Co or Mn atom above the one that is given, and has a gap in r²SCAN+U+rVV10 that is about 0.4 eV narrower."]}}